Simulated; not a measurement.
{"formula": "CrRu5", "space_group": "Cm", "property": "relaxed structure and formation energy", "method": {"name": "r²SCAN", "program": "dft", "known_error": "On magnetic metals in our tests, it missed measured formation enthalpies by 0.08 eV per atom and volumes by 2% on average. Its competing phases and elements may have used one too. Put on one zero, their energies agreed within 0.13 meV per atom in nine of ten, but about one magnetic run in fifty ended in another state."}, "notes": ["A learned potential took the relaxation's first steps, and DFT finished it. No distortion of lower symmetry was looked for, except any that an order of spins or orbitals brings, so the crystal may be unstable against one.", "The hull is built from a list of measured and predicted phases of these elements, in the same method. Most of those were relaxed by a learned potential and then loosely by DFT, which in a few left the potential's cell as it was.", "In our tests the cohesive energies of 22 transition metals missed by 0.4 eV per atom on average, and a compound carries its elements' errors in proportion.", "The states at the Fermi level are averaged over about 0.1 eV.", "A label such as Ru1 counts that element's sites, in the structure's order.", "The formation energy is relative to antiferromagnetic bcc Cr and hcp Ru.", "Our list of phases has no other structure of this formula, so none was compared.", "r²SCAN puts the magnetic metals Cr, Fe and Co too low in energy beside many of their compounds, so one that has been made can seem unstable, most of all where that element is among its competing phases. In our tests, the formation energies of CoSb, Co₂P, Zr₂Co, HfCo₂, FeGe, FeSi and Cr₃Si lay about 0.1 to 0.2 eV per atom above measured ones, but those of Pt's alloys with Cr or Fe (CrPt₃, FePt, FePt₃ and Fe₃Pt) lay about as far below.", "r²SCAN can give a metal moments that are too large, or that the real one lacks, and can choose the wrong order."], "caution": "Some of these results are doubtful; see the notes after them.", "structure": {"cell": {"a": 9.705, "b": 2.697, "c": 6.32, "beta": 103.68}, "sites": [["Cr", "2a", 0, 0, 0], ["Ru", "2a", 0.0582, 0, 0.6148], ["Ru", "2a", 0.3352, 0, 0.6691], ["Ru", "2a", 0.3892, 0, 0.2797], ["Ru", "2a", 0.6677, 0, 0.3334], ["Ru", "2a", 0.7259, 0, 0.9464]], "relaxed_in": "r²SCAN", "before_relaxation": {"source": "a calculated one from the Alexandria database", "space_group": "Cm", "cell": {"a": 9.748, "b": 2.71, "c": 6.346, "beta": 103.76}, "sites": [["Cr", "2a", 0, 0, 0], ["Ru", "2a", 0.0566, 0, 0.616], ["Ru", "2a", 0.3363, 0, 0.6737], ["Ru", "2a", 0.3912, 0, 0.2738], ["Ru", "2a", 0.6666, 0, 0.332], ["Ru", "2a", 0.7213, 0, 0.9485]]}}, "values": {"formation_energy_eV_per_atom": 0.034, "energy_above_hull_meV_per_atom": 34, "cohesive_energy_eV_per_atom": 5.79, "band_gap_eV": 0.0, "states_at_fermi_level_per_eV_per_atom": 0.79, "unenhanced_sommerfeld_coefficient_mJ_per_K2_per_mol_of_atoms": 1.86, "density_g_per_cm3": 11.52, "volume_Å3_per_atom": 13.39, "magnetic_order": "antiferromagnetic", "kind_of_order_is_decided_in_this_method": true, "net_moment_μB_per_formula_unit": 0.0, "dimensions_of_bonding": 3, "is_polar": true, "nearest_neighbours_Å": {"Cr–Ru": 2.6, "Ru–Ru": 2.63}, "neighbours": {"Cr": "10 Ru at 2.60 to 2.70 Å and 2 Cr at 2.70 Å [anticuboctahedron]", "Ru1": "1 Cr at 2.63 Å and 11 Ru at 2.63 to 2.71 Å [anticuboctahedron]", "Ru2": "10 Ru at 2.63 to 2.71 Å and 2 Cr at 2.68 Å [anticuboctahedron]", "Ru3": "10 Ru at 2.63 to 2.71 Å and 2 Cr at 2.65 Å [anticuboctahedron]", "Ru4": "10 Ru at 2.63 to 2.71 Å and 2 Cr at 2.70 Å [anticuboctahedron]", "Ru5": "3 Cr (1 at 2.60 and 2 at 2.66 Å) and 9 Ru at 2.63 to 2.70 Å [anticuboctahedron]"}, "lowest_mixture_of_other_formulas": [{"formula": "Ru", "share_of_atoms": 0.833}, {"formula": "Cr", "share_of_atoms": 0.167}], "energy_above_that_mixture_meV_per_atom": 34}, "notes_on_the_results": {"notes": ["The relaxed crystal is itself among the listed phases, one from Alexandria.", "In its magnetic order, a distortion strains the crystal by up to 0.2% and shifts atoms by up to 0.02 Å, which is averaged out in the structure that is given."]}, "run_times": {"relaxation_and_ground_state": ["The learned potential PET-OMat, first guess at the structure, which DFT may not use (6 atoms): 9 s on 4 vCPUs (AMD EPYC).", "r²SCAN single point, 4 runs (6 atoms): from 10 s (120 k-points, spin-polarised) to 24 s (640 k-points, spin-polarised, light settings) on 4 vCPUs (AMD EPYC), summing to 68 s.", "r²SCAN single point, 11 runs (spin-polarised): from 11 s (12 atoms, 288 k-points, light settings) to 2.0 min (24 atoms, 300 k-points) on 16 vCPUs (AMD EPYC), summing to 7.7 min.", "r²SCAN relaxation, 3 runs (spin-polarised): from 18 s (6 atoms, 480 k-points, 5 steps) to 94 s (24 atoms, 120 k-points, 6 steps) on 16 vCPUs (AMD EPYC), summing to 2.6 min.", "r²SCAN single point with band energies, 2 runs (12 atoms, 600 k-points, bands at 338 k-points, spin-polarised): 89 to 96 s each on 16 vCPUs (AMD EPYC).", "Together these used 3.6 vCPU-hours."]}}